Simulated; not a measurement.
{"formula": "Cs5S3", "space_group": "I4/m", "property": "spin–orbit splittings at the band edges", "method": {"name": "r²SCAN with spin–orbit coupling", "program": "dft", "known_error": "In our tests on 11 semiconductors with no atom heavier than tellurium, r²SCAN's split-off energies were typically 5% under the measured ones (in Carrier and Wei, arXiv:cond-mat/0403409), while its gaps are usually too narrow, and its spin splittings have had only one test against measurement (Sakano et al., arXiv:1205.3005)."}, "notes": ["The bands, and so the gap, were made self-consistent with spin–orbit coupling, with no atom moved.", "The crystal has an inversion, which with time reversal keeps every level twofold, so no band's spins are split.", "Coordinates of k are in the reciprocal axes of the conventional cell.", "The remaining notes are on the crystal's structure and ground state.", "The gap in r²SCAN+rVV10 is typically 20 to 30% too narrow, by our tests."], "values": {"r²SCAN_gap_without_the_coupling_eV": 1.64, "r²SCAN_gap_with_the_coupling_eV": 1.64, "valence_top_at": "near k = (1, 0, 0.36)", "conduction_bottom_at": "zone-boundary point k = (0.5, 0.5, 0.5)", "valence_spin_splitting_meV": 0, "valence_spin_splitting_coefficient_α_eV_Å": 0, "conduction_spin_splitting_meV": 0, "conduction_spin_splitting_coefficient_α_eV_Å": 0}, "structure": {"cell": {"a": 13.397, "c": 6.61}, "sites": [["Cs", "4d", 0, 0.5, 0.25], ["Cs", "8h", 0.0843, 0.2069, 0], ["Cs", "8h", 0.2713, 0.4088, 0], ["S", "4e", 0, 0, 0.3391], ["S", "8h", 0.1537, 0.6588, 0]], "relaxed_in": "r²SCAN+rVV10", "starting_structure": "a guess, made by putting other elements into another crystal's structure, and relaxing or resizing it with learned potentials"}, "ground_state": {"method": "r²SCAN+rVV10", "program": "dft", "energy_above_hull_meV_per_atom": 12, "magnetic_order": "none"}, "notes_on_the_results": {"notes": ["Without the coupling, neither edge is a threefold level that lies clear of the other bands, so no split-off energy is given."]}, "run_times": {"this_property": ["r²SCAN single point, 2 runs (16 atoms): 20 s (24 k-points) and 21 s (81 k-points) on 4 vCPUs (Intel Xeon).", "r²SCAN single point with band energies, 2 runs (16 atoms, 24 k-points): 12 s (bands at 31 k-points) and 14 s (bands at 40 k-points) on 16 vCPUs (Intel Xeon).", "r²SCAN+SOC single point with band energies (16 atoms, 24 k-points, with a search for the band edges over many further k-points): 18 s on 16 vCPUs (AMD EPYC).", "Together these used 14 vCPU-minutes."]}}